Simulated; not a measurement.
{"formula": "Ni6GaGe", "space_group": "P4/mmm", "property": "plasma frequency and Fermi velocity", "method": {"name": "r²SCAN", "program": "The DFT code and BoltzTraP2 26.3.1", "known_error": "In our tests on 28 metals, its plasma frequencies missed the measured ones by 13% in the median and were mostly too high, most of all in the magnets Fe and FeSn, at 1.7 and 2.6 times the measured."}, "notes": ["BoltzTraP2 interpolated the bands from 224 irreducible k-points. The sums over the Fermi surface are at 300 K, without spin–orbit coupling. The plasma frequency is Drude's, unscreened. All electrons are taken to have one mean free path λ, which isn't calculated. Correlations that make electrons heavier are left out.", "These are the figures of the magnetic order that is given, and can change much with that order."], "caution": "The crystal's structure or ground state is in some doubt; see the notes after the results.", "values": {"plasma_frequency_eV": 2.6, "rms_fermi_velocity_1e5_m_per_s": 2.07, "resistivity_times_mean_free_path_1e-16_ohm_m2": 18.2, "lowest_plasma_frequency_eV": 2.5, "highest_plasma_frequency_eV": 2.65, "resistivity_times_mean_free_path_along_best_axis_1e-16_ohm_m2": 17.7, "resistivity_times_mean_free_path_along_worst_axis_1e-16_ohm_m2": 19.3, "spin_polarisation_of_current_percent": 3}, "structure": {"cell": {"a": 3.536, "c": 7.073}, "sites": [["Ni", "1a", 0, 0, 0], ["Ni", "1b", 0, 0, 0.5], ["Ni", "4i", 0, 0.5, 0.2512], ["Ga", "1c", 0.5, 0.5, 0], ["Ge", "1d", 0.5, 0.5, 0.5]], "relaxed_in": "r²SCAN", "starting_structure": "a calculated one from the Materials Project"}, "ground_state": {"method": "r²SCAN", "program": "dft", "energy_above_hull_meV_per_atom": 0, "magnetic_order": "ferromagnetic"}, "notes_on_the_results": {"notes": ["The plasma frequency is 2.65 eV in the ab plane and 2.50 along c, with a root mean square of 2.60.", "The resistivity times λ is 17.7 × 10⁻¹⁶ Ω m² in the ab plane and 19.3 along c, with a harmonic mean of 18.2.", "The mean plasma frequency is 1.87 eV for the majority spin and 1.81 eV for the minority spin, which add in squares. In these sums the two spins have 0.08 and 0.59 states per eV and atom, with root-mean-square velocities of 4.34 and 1.53 × 10⁵ m/s. With one relaxation time, the current's spin polarisation is 3%, in favour of the majority spin.", "The remaining notes are on the crystal's structure and ground state.", "DFT often gives a metal weak moments that the real one lacks, so this one's may not be real."]}, "run_times": {"this_property": ["r²SCAN single point with band energies, 3 runs (8 atoms, 968 k-points, spin-polarised): from 11 s (bands at 90 k-points) to 21 s (bands at 320 k-points) on 16 vCPUs (AMD EPYC), summing to 51 s.", "BoltzTraP2, band interpolation and Boltzmann transport, 2 runs (8 atoms, 17 bands): 5 s (90 irreducible k-points) and 6 s (224 irreducible k-points) on 4 vCPUs (Intel Xeon).", "Together these used 14 vCPU-minutes."]}}